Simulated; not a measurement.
{"material": "amorphous Ni₆₁Al₂₅Nb₉Ta₅", "family": "amorphous metals", "design": {"base": "Ni", "second": "Nb", "second_percent": 9, "third": "Al", "third_percent": 25, "fourth": "Ta", "fourth_percent": 5}, "nominal_atomic_percent": {"Al": 25.0, "Nb": 9.0, "Ni": 61.0, "Ta": 5.0}, "method": "One cell of this glass, which learned potentials quenched from the melt and DFT then relaxed. One cell's values scatter about the glass's. So fast a quench leaves more disorder than a real glass has, and the composition may really crystallise or unmix. VASP then calculated the cells in r²SCAN at one k-point, without spin. A cell counts as relaxed if no force is over 0.15 eV/Å. For the moduli, our DFT code relaxed the atoms of this cell further, to a tolerance of 0.01 eV/Å, in r²SCAN at one k-point, at VASP's volume and with spin treated as in VASP. No atom moved by more than 0.03 Å. Our DFT code then relaxed the atoms again under each of six strains, at ±1%. A cell gives no moduli if an atom then moves by over 0.15 Å. One k-point is coarse for a metal, so a finer mesh could move the moduli either way. The moduli are Voigt's averages, an upper bound. Neighbours are counted within the mean of their solid-angle shells, and their means are over the atoms. The mean bond length averages each kind of bond's median. The formation energy is from the elements' crystals and molecules, whose runs had their own cutoff and k-meshes, with no correction.", "check_against_measurements": {"summary": "Against measurements on amorphous metals, this method's mean error, and its root-mean-square error in a change, were: density 3% high and 9% (31 cases); Young's modulus 9% low and 17% (58 cases, and 2 with no value). Over amorphous materials of all sorts, they were 1% high and 2% for 50 bond lengths, and 1% high and 13% for 53 coordination numbers. No formation energy or thermal conductivity was compared. Magnetisations were compared almost only for alloys rich in Fe, Co and Ni. The spins start parallel, so a dilute alloy can keep a moment here and really be no ferromagnet, as Co₄₅Y₅₅ did, with 0.12 T. Moduli for which DFT relaxed the atoms under strain, as here, weren't compared with measurements. In those that were, a learned potential proposed how the atoms shift, which relaxes them less fully, and so gives stiffer values. So this record's method is probably further below measured moduli, on average, than that comparison shows.", "properties": {"density": {"bar": "missed, with an error in a change of 9%, against a bar of 5.5% and 80% for predicting no change", "least_change_taken_as_resolved": "10%"}, "Young's modulus": {"bar": "unchecked", "least_change_taken_as_resolved": "22%"}}}, "known_limit": "The mean bond length averages each kind of bond's median length, by their numbers. So it isn't a true mean, and can't show a tail of long bonds.", "atoms_in_the_cell": {"Al": 24, "Nb": 9, "Ni": 59, "Ta": 5}, "density_g_per_cm3": 8.051, "youngs_modulus_gpa": 102.521, "mean_coordination": 12.227, "mean_bond_length_angstrom": 2.595, "formation_energy_ev_per_atom": -0.313, "bulk_modulus_gpa": 185.007, "shear_modulus_gpa": 36.416, "failures": [], "structure_from_the_learned_potential": {"cubic_cell_side_angstrom": 10.637, "positions_angstrom": {"Al": [[9.491, 10.389, 1.265], [0.072, 1.208, 8.625], [6.647, 1.661, 0.523], [2.11, 3.106, 2.183], [9.647, 4.616, 5.323], [0.091, 0.233, 6.248], [4.713, 3.093, 9.82], [0.226, 4.437, 0.886], [4.246, 7.977, 5.783], [4.254, 4.009, 3.656], [6.42, 7.653, 2.387], [3.443, 6.95, 10.163], [7.156, 5.298, 8.335], [8.798, 3.085, 9.05], [7.822, 9.771, 3.85], [0.63, 6.32, 8.142], [6.39, 1.427, 6.347], [5.653, 8.831, 10.6], [6.713, 10.361, 8.528], [3.916, 1.486, 7.635], [0.327, 8.723, 2.768], [2.847, 1.054, 0.624], [0.139, 1.935, 0.395], [2.669, 9.708, 2.21]], "Nb": [[2.882, 4.452, 8.212], [8.186, 5.531, 1.53], [1.569, 8.343, 6.342], [4.87, 9.61, 3.829], [8.835, 6.989, 3.956], [4.112, 9.267, 8.163], [8.729, 1.9, 4.961], [5.947, 1.46, 3.315], [5.068, 5.37, 1.238]], "Ni": [[3.308, 1.131, 3.201], [6.667, 2.086, 8.751], [1.246, 6.059, 10.299], [4.782, 0.008, 1.484], [3.425, 6.865, 7.711], [6.317, 3.441, 4.899], [6.495, 7.764, 4.917], [4.54, 6.56, 3.683], [6.498, 3.595, 2.181], [1.714, 2.203, 7.083], [9.296, 5.41, 9.981], [4.343, 1.768, 5.233], [3.39, 10.302, 5.924], [4.979, 5.446, 9.177], [6.853, 4.208, 10.396], [8.329, 3.784, 3.547], [1.711, 8.292, 8.972], [8.684, 0.827, 9.968], [8.755, 3.171, 0.869], [7.75, 3.397, 6.838], [0.531, 3.842, 9.103], [9.991, 6.971, 6.32], [8.275, 1.466, 2.464], [2.785, 6.071, 5.469], [10.21, 9.375, 8.14], [1.977, 10.52, 8.054], [7.719, 6.023, 6.118], [10.114, 2.723, 6.817], [2.903, 4.366, 0.258], [7.079, 10.056, 1.589], [6.084, 7.582, 7.657], [4.136, 7.948, 1.679], [4.769, 0.633, 9.734], [5.868, 9.759, 6.241], [8.55, 0.829, 7.415], [2.314, 2.234, 9.421], [1.086, 4.563, 6.517], [2.713, 8.082, 3.919], [8.012, 9.106, 10.017], [4.41, 2.632, 1.521], [9.442, 4.952, 7.609], [1.574, 10.169, 4.368], [10.375, 2.652, 2.814], [8.654, 7.232, 8.369], [5.292, 3.48, 7.378], [3.294, 3.708, 5.907], [1.694, 8.1, 0.847], [7.098, 6.796, 10.356], [8.621, 8.202, 1.694], [3.28, 9.472, 10.431], [10.015, 0.306, 3.766], [10.1, 8.924, 4.975], [0.707, 6.783, 4.313], [1.719, 4.412, 4.18], [6.687, 5.535, 3.756], [10.332, 4.956, 3.141], [1.035, 0.705, 2.175], [0.844, 10.302, 10.357], [10.512, 6.705, 1.684]], "Ta": [[1.484, 2.03, 4.641], [5.247, 5.532, 6.077], [10.12, 7.951, 10.276], [2.289, 6.103, 2.328], [8.193, 8.8, 6.571]]}}, "structure_relaxed_by_dft": {"cubic_cell_side_angstrom": 10.647, "positions_angstrom": {"Al": [[9.484, 10.417, 1.267], [0.043, 1.172, 8.59], [6.633, 1.646, 0.536], [2.099, 3.166, 2.197], [9.684, 4.612, 5.324], [0.069, 0.213, 6.213], [4.69, 3.094, 9.845], [0.213, 4.429, 0.872], [4.272, 8.054, 5.792], [4.27, 3.99, 3.676], [6.418, 7.674, 2.431], [3.45, 6.965, 10.198], [7.177, 5.305, 8.358], [8.808, 3.071, 9.039], [7.833, 9.732, 3.836], [0.626, 6.31, 8.145], [6.372, 1.52, 6.383], [5.632, 8.866, 10.632], [6.725, 10.364, 8.523], [3.988, 1.548, 7.671], [0.321, 8.69, 2.787], [2.841, 1.122, 0.618], [0.151, 1.938, 0.332], [2.639, 9.733, 2.197]], "Nb": [[2.885, 4.498, 8.225], [8.159, 5.534, 1.48], [1.595, 8.372, 6.362], [4.827, 9.706, 3.828], [8.858, 6.924, 3.916], [4.133, 9.325, 8.185], [8.728, 1.904, 4.959], [5.951, 1.447, 3.344], [5.034, 5.394, 1.263]], "Ni": [[3.261, 1.188, 3.191], [6.67, 2.062, 8.79], [1.257, 6.06, 10.299], [4.752, 0.017, 1.481], [3.566, 6.913, 7.769], [6.337, 3.469, 4.916], [6.487, 7.774, 4.939], [4.538, 6.56, 3.713], [6.496, 3.609, 2.218], [1.795, 2.021, 6.97], [9.332, 5.45, 9.98], [4.309, 1.74, 5.241], [3.375, 10.361, 6.011], [5.001, 5.459, 9.253], [6.826, 4.146, 10.396], [8.358, 3.815, 3.509], [1.729, 8.269, 8.968], [8.671, 0.784, 9.954], [8.743, 3.142, 0.836], [7.787, 3.414, 6.843], [0.532, 3.829, 9.106], [10.004, 6.979, 6.341], [8.243, 1.455, 2.442], [2.785, 6.115, 5.599], [10.242, 9.322, 8.084], [1.953, 10.493, 8.076], [7.736, 6.036, 6.135], [10.175, 2.69, 6.8], [2.857, 4.309, 0.236], [7.046, 10.055, 1.59], [6.123, 7.649, 7.684], [4.144, 7.981, 1.672], [4.778, 0.624, 9.751], [5.97, 9.845, 6.17], [8.535, 0.778, 7.385], [2.286, 2.203, 9.362], [1.107, 4.496, 6.53], [2.704, 8.082, 3.927], [7.964, 9.05, 10.019], [4.429, 2.663, 1.533], [9.474, 4.94, 7.609], [1.591, 10.21, 4.355], [10.313, 2.613, 2.745], [8.677, 7.225, 8.399], [5.364, 3.569, 7.487], [3.396, 3.72, 5.961], [1.68, 8.096, 0.853], [7.029, 6.779, 10.366], [8.627, 8.223, 1.713], [3.227, 9.513, 10.434], [9.996, 0.268, 3.744], [10.116, 8.911, 4.981], [0.727, 6.748, 4.347], [1.848, 4.452, 4.246], [6.693, 5.547, 3.757], [10.458, 4.887, 3.145], [1.019, 0.732, 2.141], [0.822, 10.3, 10.358], [10.485, 6.68, 1.66]], "Ta": [[1.314, 2.096, 4.585], [5.245, 5.58, 6.109], [10.147, 8.007, 10.297], [2.281, 6.093, 2.332], [8.22, 8.756, 6.554]]}}, "run_times": ["melt and quench on the learned potential PET-MAD-S 1.6, 4 runs (97 to 103 atoms): 3,636 to 4,432 s each on 4 vCPUs (AMD EPYC, Intel Xeon).", "tight r²SCAN relaxation in our DFT code, 6 runs (97 to 103 atoms): 26 to 33 s each on 16 vCPUs (AMD EPYC).", "r²SCAN relaxations in our DFT code at a strain of each sign, 33 runs (97 to 103 atoms): 49 to 215 s each on 16 vCPUs (AMD EPYC, Intel Xeon)."]}